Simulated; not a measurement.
{"formula": "CeGdOs2P2O2", "space_group": "P4mm", "property": "band gap", "method": {"name": "HSE06, without phonons or spin–orbit coupling", "program": "dft", "known_error": "In our tests HSE06 left no gap in two magnets that are measured to have one of about 1 eV or more."}, "notes": ["The calculation keeps the crystal's symmetry, so it could miss a gap that needs orbitals or charges to order, or atoms to pair.", "The remaining notes are on the crystal's structure and ground state.", "r²SCAN leaves the 4f electron of trivalent Ce at the Fermi level, which can make an insulator a metal. A partly filled 4f shell has several states in r²SCAN, and a calculation can end in one that is up to 0.1 eV per atom above the lowest.", "r²SCAN can give a metal moments that are too large, or that the real one lacks, and can choose the wrong order."], "caution": "The crystal's structure or ground state is in some doubt; see the notes after the results.", "values": {"band_gap_eV": 0.0}, "structure": {"cell": {"a": 4.021, "c": 8.025}, "sites": [["Ce", "1a", 0, 0, 0], ["Gd", "1b", 0.5, 0.5, 0.2864], ["Os", "2c", 0.5, 0, 0.6413], ["P", "1a", 0, 0, 0.495], ["P", "1b", 0.5, 0.5, 0.789], ["O", "2c", 0.5, 0, 0.1467]], "relaxed_in": "r²SCAN", "starting_structure": "a calculated one from the Open Quantum Materials Database"}, "ground_state": {"method": "r²SCAN", "program": "dft", "energy_above_hull_meV_per_atom": 0, "band_gap_eV": 0.0, "band_gap_with_spin_orbit_eV": 0.0, "magnetic_order": "ferrimagnetic", "kind_of_order_is_decided_in_this_method": false}, "notes_on_the_results": {"notes": ["Neither spin has a gap at the Fermi level in HSE06.", "The remaining notes are on the crystal's structure and ground state.", "The magnetic order is undecided, since the lowest states are too close to rank with confidence."]}, "run_times": {"this_property": ["HSE06 single point with band energies, 2 runs (8 atoms, 128 k-points, bands at 2 k-points, spin-polarised): 3.1 to 7.7 min each on 16 vCPUs (Intel Xeon).", "PBEsol+U single point, 2 runs (8 atoms, 18 k-points, spin-polarised): 18 to 22 s each on 4 vCPUs (Intel Xeon).", "PBEsol+U search for the lowest filling of the orbitals (8 atoms, 18 k-points, spin-polarised, light settings): 47 s on 4 vCPUs (Intel Xeon).", "Together these used 3.0 vCPU-hours."]}}